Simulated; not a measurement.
{"formula": "Ni2Pd6Au", "space_group": "C2/m", "property": "electric field gradients and quadrupole couplings", "method": {"name": "r²SCAN", "program": "our DFT code", "known_error": "These runs use our DFT code's usual PAW data, as the ground state did."}, "notes": ["The gradients are for atoms at rest. Vzz is the tensor's principal value of largest size. A coupling is the size of eQVzz/h, for the isotope's tabulated quadrupole moment Q (Stone, IAEA, INDC(NDS)-0833, 2021). A site's number counts its element's sites in the structure's order.", "Spin–orbit coupling is left out, which can move the gradients at and beside Au. In our tests it moved some heavy elements' by next to nothing, and Bi's in Bi₂Se₃ by over half.", "The gradients are those of the magnetic state, whose order, uneven filling of the orbitals or slight distortion can give a site a gradient or an asymmetry that the structure's symmetry forbids. Where it makes a site's atoms differ, the largest is given. An NQR line leaves out the hyperfine field of that order, which would split it.", "The remaining notes are on the crystal's structure and ground state.", "r²SCAN can give a metal moments that are too large, or that the real one lacks, and can choose the wrong order."], "caution": "Some of these results are doubtful; see the notes after them.", "values": {"sites": {"Ni": {"Vzz_1e21_V_per_m2": 2.36, "asymmetry": 0.02, "isotope": "61Ni", "quadrupole_coupling_size_MHz": 9.24, "highest_NQR_line_MHz": 4.62}, "Pd1": {"Vzz_1e21_V_per_m2": -1.17, "asymmetry": 0.9, "isotope": "105Pd", "quadrupole_coupling_size_MHz": 18.7, "highest_NQR_line_MHz": 5.03}, "Pd2": {"Vzz_1e21_V_per_m2": 1.8, "asymmetry": 0.73, "isotope": "105Pd", "quadrupole_coupling_size_MHz": 28.8, "highest_NQR_line_MHz": 7.96}, "Pd3": {"Vzz_1e21_V_per_m2": 2.48, "asymmetry": 0.04, "isotope": "105Pd", "quadrupole_coupling_size_MHz": 39.5, "highest_NQR_line_MHz": 11.8}, "Au": {"Vzz_1e21_V_per_m2": 2.65, "asymmetry": 0.58, "Vzz_axis": "along b", "isotope": "197Au", "quadrupole_coupling_size_MHz": 35.1, "highest_NQR_line_MHz": 18.5}}}, "structure": {"cell": {"a": 8.74, "b": 3.907, "c": 8.145, "beta": 110.64}, "sites": [["Ni", "4i", 0.3421, 0, 0.443], ["Pd", "4i", 0.0198, 0, 0.3481], ["Pd", "4i", 0.3151, 0, 0.7539], ["Pd", "4i", 0.3395, 0, 0.1218], ["Au", "2a", 0, 0, 0]], "relaxed_in": "r²SCAN", "starting_structure": "a calculated one from the Alexandria database"}, "ground_state": {"method": "r²SCAN", "program": "our DFT code", "energy_above_hull_meV_per_atom": 15, "magnetic_order": "ferromagnetic"}, "notes_on_the_results": {"notes": ["The gradient at Pd1, Pd2 and Pd3 is what is left of large parts that cancel. In our repeats of gradients over 0.3 × 10²¹ V/m² that passed our other checks, our DFT code's and VASP's sizes differed by over a quarter at 3 of 36 sites of Pd.", "The gradient at Au is less sure than the known error says. Those of linear gold(I) were 11 to 38% too small, and those of square-planar gold(III) up to 1.9 mm/s off, most of all where the measured one is near zero.", "The gradient at Ni is less sure than the known error says. In our repeats of gradients over 0.3 × 10²¹ V/m² that passed our other checks, our DFT code's and VASP's sizes differed by over a quarter at 17 of 48 sites of Ni, against 4% of the sites of most other elements.", "At Ni, Pd1, Pd2 and Pd3, a coarser mesh of k-points may change the gradient by up to a quarter, or by 0.04 × 10²¹ V/m² where it is small.", "Where the asymmetry is near 1, Vzz's sign and axis say little."]}, "run_times": {"this_property": ["Our DFT code, r²SCAN single point with electric field gradients (9 atoms, 3,267 k-points, spin-polarised): 6.8 min on 16 vCPUs (Intel Xeon).", "Our DFT code, r²SCAN single point with electric field gradients on a coarser k-mesh as a check (9 atoms, 1,512 k-points, spin-polarised): 3.2 min on 16 vCPUs (Intel Xeon).", "Together these used 2.7 vCPU-hours."]}}